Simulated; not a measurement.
{"formula": "AsBr5Cl6", "space_group": "P-1", "property": "orbital make-up of the electronic states", "method": {"name": "r²SCAN+rVV10, with Löwdin's projections of the states", "program": "our DFT code", "known_error": "In our tests on 61 crystals, our DFT code and VASP agreed within 0.05 eV on a centre and 1 point on a share nine times in ten, but another choice of orbitals often changes a share by 10 to 60% of itself, and typically moves a centre by 0.1 eV, or by 0.3 for an early metal's d and 0.7 for a metal's p."}, "notes": ["Our DFT code projects the states on free atoms' orbitals, made orthogonal by Löwdin's method, and our own script averages over energy, so counts and shares are approximate.", "A shell's centre is the mean energy of the middle 80% of its filled states, over all its element's atoms, and its marks are the means around their 10% and 90% points. Its count includes its share of the bonds, so a formally empty shell has one too.", "Energies are from the valence-band top, and states are counted down to −17 eV. A shell may have gaps between its marks, so its centre is a mean and needn't be a level. Weight in a distant band can pull a mark far out, and the centre too.", "The shares of the highest filled and the lowest empty state are means over any states that are degenerate with them. Those within 0.3 eV can differ, since a flatter band nearby can outweigh that state.", "The rest of the states lies in shells that aren't named, such as most elements' outer s, or in no orbital, as between the atoms.", "These states are calculated without spin–orbit coupling, which would split Br 4p.", "The remaining notes are on the crystal's structure and ground state.", "The gap of a halide in r²SCAN+rVV10 is typically 25 to 35% too narrow, by our tests."], "values": {"filled_shells": {"As 4s": {"electrons_per_atom": 1.4, "centre_eV": -12.65, "lower_mark_eV": -16.9, "upper_mark_eV": -9.7}, "As 4p": {"electrons_per_atom": 2.4, "centre_eV": null, "lower_mark_eV": null, "upper_mark_eV": -4.6}, "Br 4p": {"electrons_per_atom": 4.9, "centre_eV": -2.18, "lower_mark_eV": -5.2, "upper_mark_eV": -0.3}, "Cl 3p": {"electrons_per_atom": 5.3, "centre_eV": -2.11, "lower_mark_eV": -5.1, "upper_mark_eV": -0.7}}, "shares_within_0.3_eV_of_the_valence_band_top_percent": {"Br 4p": 82, "Cl 3p": 18}, "shares_within_0.3_eV_of_the_conduction_band_bottom_percent": {"Cl 3p": 65, "As 4s": 27, "Br 4p": 4, "the rest": 3}, "shares_of_the_highest_filled_state_percent": {"Br 4p": 89, "Cl 3p": 10}, "shares_of_the_lowest_empty_state_percent": {"Cl 3p": 65, "As 4s": 28, "Br 4p": 4, "the rest": 3}}, "structure": {"cell": {"a": 7.101, "b": 7.249, "c": 7.891, "alpha": 87.17, "beta": 58.1, "gamma": 85.48}, "sites": [["As", "1a", 0, 0, 0], ["Br", "1h", 0.5, 0.5, 0.5], ["Br", "2i", 0.1742, 0.3324, 0.2823], ["Br", "2i", 0.3861, 0.5911, 0.2507], ["Cl", "2i", -0.0275, 0.3006, 0.9401], ["Cl", "2i", 0.0524, 0.9408, 0.6856], ["Cl", "2i", 0.3694, 0.0085, 0.8509]], "relaxed_in": "r²SCAN+rVV10", "starting_structure": "a calculated one from the Alexandria database"}, "ground_state": {"method": "r²SCAN+rVV10", "program": "our DFT code", "energy_above_hull_meV_per_atom": 39, "magnetic_order": "none"}, "notes_on_the_results": {"notes": ["Part of As 4p lies far down, among the s bands, which pull its lower mark down to −15.0 eV, and can pull its centre too, which comes out at −7.92 eV, so neither is given as a value."]}, "run_times": {"this_property": ["Our DFT code, r²SCAN+rVV10 single point with density of states (12 atoms, 4×4×4 k-mesh, 648-point k-mesh for the density of states): 61 s on 16 vCPUs (Intel Xeon)."]}}